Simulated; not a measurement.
{"formula": "Bi2Se3", "space_group": "R-3m", "property": "relaxed structure and ground state", "method": {"name": "r²SCAN0", "program": "dft", "in_general": "The crystal is relaxed with density functional theory in a plane-wave PAW code, using r²SCAN0, a hybrid of r²SCAN with a quarter of exact exchange, with spin. DFT starts from a learned potential's guess (PET-MAD or PET-OMat) where that lies near the starting structure, and from the starting structure too where the guess goes far. A few collinear magnetic orders are tried wherever a moment survives, and the relaxation keeps the starting symmetry unless such an order lowers it. All this is at 0 K, for perfectly ordered crystals, without zero-point energy, spin–orbit coupling, a Hubbard U or long-range dispersion forces. Here r²SCAN relaxes each crystal first and searches its magnetic orders. r²SCAN0 then relaxes it again on a coarser k-mesh, and its energy is corrected to the usual mesh by the change that r²SCAN shows between the two. In HSE06, where we tested it, that leaves an error of about 2 meV per atom in an insulator, and up to 20 in a metal. Where both functionals give a crystal no moments and a gap of over 0.15 eV, and r²SCAN shows that the coarser mesh displaces its structure, that is corrected in the same way.", "caveats": ["Spin–orbit coupling, which is left out, may narrow this gap. In our tests on 266 insulators with bismuth, pooled over methods from PBE and r²SCAN to hybrids and G₀W₀, it took 0.45 eV off the gap in the median, and up to 1.7."]}, "structure": {"cell": {"a": 4.141, "c": 30.142}, "sites": [["Bi", "6c", 0, 0, 0.3976], ["Se", "3a", 0, 0, 0], ["Se", "6c", 0, 0, 0.2184]], "relaxed_in": "r²SCAN0", "starting_structure": "a measured one from the Crystallography Open Database", "before_relaxation": {"space_group": "R-3m", "cell": {"a": 4.143, "c": 28.636}, "sites": [["Bi", "6c", 0, 0, 0.4008], ["Se", "3a", 0, 0, 0], ["Se", "6c", 0, 0, 0.2117]]}}, "values": {"volume_Å3_per_atom": 29.84, "density_g_per_cm3": 7.29, "formation_energy_eV_per_atom": -0.403, "band_gap_eV": 1.79, "least_direct_gap_eV": 1.79, "magnetic_order": "none"}, "measured": ["Measured at an unlisted temperature: a = 4.143 Å and c = 28.636 Å (Nakajima, Journal of Physics and Chemistry of Solids, 1963; COD 9011965). The relaxed volume is 5.2% larger. In the measured cell, the relaxed fractional coordinates put every atom within 0.20 Å of its measured place."], "notes_on_the_results": {"notes": ["Relaxed Bi₂Se₃: space group R-3m, 5 atoms in the primitive cell, 29.84 Å³ per atom, 7.29 g/cm³", "Neighbours: Bi has 6 Se (3 at 2.84 and 3 at 3.08 Å) [BiSe₆ octahedron, angles 85 to 94°]. Se1 has 6 Bi at 3.08 Å. Se2 has 3 Bi at 2.84 Å.", "The strongest bonds, judged by their lengths, form layers, and the shortest contact between those is Se–Se at 3.93 Å.", "Formation energy: −0.403 eV per atom, from rhombohedral Bi (space group R-3m) and trigonal Se (space group P3_121).", "Magnetism: no moments.", "r²SCAN had relaxed the crystal to 30.32 Å³ per atom.", "Band gap (r²SCAN0): 1.79 eV, direct, at Γ. Spin–orbit coupling, which is left out, may narrow this gap. In our tests on 266 insulators with bismuth, pooled over methods from PBE and r²SCAN to hybrids and G₀W₀, it took 0.45 eV off the gap in the median, and up to 1.7. On this structure r²SCAN's gap is 0.86 eV, and direct."]}, "run_times": {"this_calculation": ["r²SCAN single point, 5 runs (5 atoms): from 3 s (64 k-points) to 11 s (392 k-points) on 4 vCPUs (Intel Xeon), summing to 36 s.", "r²SCAN relaxation, 4 runs (5 atoms): from 31 s (121 k-points, 9 steps) to 69 s (392 k-points, 8 steps) on 4 vCPUs (Intel Xeon), summing to 3.1 min.", "r²SCAN0 relaxation (5 atoms, 64 k-points, 7 steps): 9.7 min on 16 vCPUs (Intel Xeon).", "r²SCAN0 single point, 2 runs (5 atoms): 22 s (64 k-points) and 40 s (98 k-points) on 16 vCPUs (Intel Xeon).", "r²SCAN single point with band energies, 2 runs (5 atoms, 169 k-points): 5 s (bands at 3 k-points) and 12 s (bands at 88 k-points) on 4 vCPUs (Intel Xeon).", "r²SCAN0 single point with band energies (5 atoms, 98 k-points, bands at 1 k-point): 27 s on 16 vCPUs (Intel Xeon).", "Together these used 3.2 vCPU-hours."]}}